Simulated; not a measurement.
{"formula": "La2P3N7", "space_group": "C2/c", "property": "relaxed structure and formation energy", "method": {"name": "r²SCAN", "program": "dft", "known_error": "On compounds other than oxides and halides in our tests, it missed measured formation enthalpies by 0.06 eV per atom and volumes by 1.6% on average. Its competing phases and elements may have used any of our builds. Put on one zero, their energies agreed within 0.13 meV per atom in nine of ten, but about one magnetic run in fifty ended in another state."}, "notes": ["A learned potential took the relaxation's first steps, and DFT finished it. No distortion of lower symmetry was looked for, except any that an order of spins or orbitals brings, so the crystal may be unstable against one.", "The hull is built from a list of measured and predicted phases of these elements, in the same method. Most of those were relaxed by a learned potential and then loosely by DFT, which in a few left the potential's cell as it was.", "A label such as P1 counts that element's sites, in the structure's order.", "The formation energy is relative to double hcp La, black P (measured enthalpies usually start from red P or else from white P, which lies higher) and N₂ molecules.", "Our list of phases has no other structure of this formula, so none was compared.", "The gap in r²SCAN is typically 20 to 30% too narrow, by our tests."], "structure": {"cell": {"a": 7.851, "b": 10.39, "c": 7.82, "beta": 111.1}, "sites": [["La", "8f", 0.2264, 0.042, 0.4787], ["P", "4e", 0, 0.7436, 0.25], ["P", "8f", 0.1145, 0.273, 0.1338], ["N", "4e", 0, 0.3445, 0.25], ["N", "8f", 0.0293, 0.3472, 0.9303], ["N", "8f", 0.107, 0.1212, 0.1336], ["N", "8f", 0.177, 0.163, 0.7713]], "relaxed_in": "r²SCAN", "before_relaxation": {"source": "a guess, made by putting other elements into another crystal's structure, and relaxing or resizing it with learned potentials", "space_group": "C2/c", "cell": {"a": 7.857, "b": 10.35, "c": 7.819, "beta": 111.08}, "sites": [["La", "8f", 0.2254, 0.0436, 0.4774], ["P", "4e", 0, 0.743, 0.25], ["P", "8f", 0.1145, 0.2724, 0.1336], ["N", "4e", 0, 0.3446, 0.25], ["N", "8f", 0.0304, 0.3479, 0.9306], ["N", "8f", 0.1064, 0.1201, 0.1325], ["N", "8f", 0.177, 0.1637, 0.7719]]}}, "values": {"formation_energy_eV_per_atom": -1.26, "energy_above_hull_meV_per_atom": 0, "cohesive_energy_eV_per_atom": 5.55, "band_gap_eV": 3.16, "gap_is_direct": false, "least_direct_gap_eV": 3.35, "density_g_per_cm3": 5.23, "volume_Å3_per_atom": 12.4, "magnetic_order": "none", "dimensions_of_bonding": 3, "is_polar": false, "nearest_neighbours_Å": {"P–N": 1.58, "La–N": 2.46}, "neighbours": {"La": "8 N at 2.46 to 2.79 Å", "P1 and P2": "4 N at 1.58 to 1.68 Å", "N1, N2 and N4": "2 P at 1.64 to 1.68 Å (116 to 127° apart) and 2 La at 2.62 to 2.79 Å", "N3": "1 P at 1.58 Å and 3 La (1 at 2.46, 1 at 2.58 and 1 at 2.65 Å)"}, "shortest_distances_of_other_pairs_Å": {"La–La": 3.79}, "lowest_mixture_of_other_formulas": [{"formula": "LaP2N4", "space_group": "P1", "share_of_atoms": 0.778, "formation_energy_eV_per_atom": -0.939, "structure_is_from": "Alexandria"}, {"formula": "La2PN4", "space_group": "Pnma", "share_of_atoms": 0.194, "formation_energy_eV_per_atom": -1.305, "structure_is_from": "Alexandria"}, {"formula": "N2", "space_group": "Pa-3", "share_of_atoms": 0.028, "formation_energy_eV_per_atom": -0.016, "structure_is_from": "the Materials Project"}], "energy_above_that_mixture_meV_per_atom": -275}, "notes_on_the_results": {"notes": ["Through its 8 N, La shares edges with 5 La and 3 P, and corners with 1 La and 7 P. Through its 4 N, P1 shares corners with 8 La and 4 P (P–N–P 116 to 118°). Through its 4 N, P2 shares edges with 3 La, and corners with 3 La and 3 P (P–N–P 116 to 127°).", "The relaxed crystal is itself among the listed phases, one built by analogy with a form of Ce₂P₃N₇.", "No moments survive from a start with parallel spins.", "The band gap is indirect, from the zone-boundary point k = (0, 1, 0) to a point near k = (0.02, 0, −0.34). The least direct gap lies at a point near k = (0.1, 0.06, −0.31). Here k is in the reciprocal axes of the conventional cell."]}, "run_times": {"relaxation_and_ground_state": ["The learned potential PET-MAD, first guess at the structure, which DFT may not use (24 atoms): 15 s on 4 vCPUs (AMD EPYC).", "r²SCAN single point (24 atoms, 36 k-points, spin-polarised): 18 s on 4 vCPUs (AMD EPYC).", "r²SCAN single point (24 atoms, 144 k-points): 9 s on 16 vCPUs (AMD EPYC).", "r²SCAN relaxation (24 atoms, 36 k-points, 6 steps): 11 s on 16 vCPUs (AMD EPYC).", "r²SCAN single point with band energies, 2 runs (24 atoms, 36 k-points): 8 s (bands at 40 k-points) and 11 s (bands at 77 k-points) on 16 vCPUs (AMD EPYC).", "r²SCAN single point with band energies (24 atoms, 36 k-points, bands at 10 k-points): 17 s on 4 vCPUs (AMD EPYC).", "Together these used 14 vCPU-minutes."]}}